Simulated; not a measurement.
{"formula": "BiOF", "space_group": "P4/nmm", "property": "elastic stiffness", "method": {"name": "r²SCAN, from the stresses under strains of about 1% with the atoms relaxed, at 0 K", "program": "dft", "known_error": "In our tests of r²SCAN on semiconductors and insulators without moments, the bulk modulus was typically 6% from the measured one (167 crystals), and the shear modulus 4%, mostly too high (57)."}, "notes": ["The constants are the independent ones, in Voigt's notation, with x along a and y in the plane of a and b.", "The first three moduli are a polycrystal's, as Hill's means of Reuss's and Voigt's bounds, and they give the sound speeds and the Debye temperature. The hydrostatic bulk modulus is a single crystal's, in the limit of zero pressure. The minimum conductivity is Cahill's estimate of what vibrations alone would carry in the same solid fully disordered, at high temperature, and isn't the crystal's.", "An elastically stable crystal can still have unstable vibrations.", "The values leave out spin–orbit coupling.", "The remaining notes are on the crystal's structure and ground state.", "With spin–orbit coupling a gap in r²SCAN is usually too narrow, so it needn't be nearer the real one than the gap without."], "structure": {"origin_choice": 2, "cell": {"a": 3.741, "c": 6.217}, "sites": [["Bi", "2c", 0.25, 0.25, 0.2077], ["O", "2a", 0.75, 0.25, 0], ["F", "2c", 0.25, 0.25, 0.6531]], "relaxed_in": "r²SCAN", "starting_structure": "a measured one from the Crystallography Open Database"}, "values": {"bulk_modulus_GPa": 101, "shear_modulus_GPa": 32.7, "young_modulus_GPa": 88.6, "poisson_ratio": 0.35, "elastically_stable": true, "elastic_constants_GPa": {"C11": 177, "C12": 76.3, "C13": 70.8, "C33": 131, "C44": 17.9, "C66": 59.3}, "density_g_per_cm3": 9.31, "hydrostatic_bulk_modulus_GPa": 99.7, "bulk_modulus_bounds_GPa": [99.7, 102], "shear_modulus_bounds_GPa": [28.6, 36.9], "universal_anisotropy_index": 1.5, "bulk_over_shear_modulus": 3.09, "young_moduli_along_x_y_z_GPa": [129, 129, 91.3], "linear_compressibilities_along_x_y_z_per_TPa": [2.59, 2.59, 4.84], "longitudinal_sound_speed_km_per_s": 3.94, "transverse_sound_speed_km_per_s": 1.87, "mean_sound_speed_km_per_s": 2.11, "debye_temperature_K": 257, "minimum_lattice_thermal_conductivity_W_per_m_K": 0.72}, "measured": ["Measured: density 9.21 g/cm³ (zavaritskite, calculated from X-ray cell).", "Measured: density 9 g/cm³ (zavaritskite, measured specific gravity)."], "ground_state": {"method": "r²SCAN", "program": "dft", "energy_above_hull_meV_per_atom": 0, "magnetic_order": "none"}, "notes_on_the_results": {"notes": ["The remaining notes are on the crystal's structure and ground state.", "Without spin–orbit coupling, a wide gap in r²SCAN of an oxide of Bi is typically within about 10% of the measured edge of absorption."]}, "run_times": {"this_property": ["r²SCAN relaxation in a fixed cell for the elastic constants, 5 runs (6 atoms, 192 k-points): from 3 s (1 step) to 22 s (8 steps) on 4 vCPUs (AMD EPYC), summing to 63 s."]}}